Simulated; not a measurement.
{"material": "RuB₂ on 4H-SiC(0001)", "family": "contacts to silicon carbide", "design": {"semiconductor": "4H-SiC", "face": "(0001)", "contact": "RuB2"}, "name": "RuB₂ on 4H-SiC(0001)", "semiconductor": "4H-SiC", "semiconductor_face": "(0001)", "contact": "RuB2", "contact_structure": "relaxed from COD 1510818", "contact_space_group": "Pmmn", "spin": "none, so any magnetic order is left out", "terminating_element": null, "segregated_element": null, "method": "Periodic cells of alternating semiconductor and contact, each with two interfaces and its own orientation of the contact, which takes the strain. The learned potential PET-MAD chose each cell's endings and arrangement. Our DFT code then relaxed all but the semiconductor's middle in r²SCAN (PAW, 480 eV). A barrier joins r²SCAN's Fermi level to the bulk's HSE06 band edges through the electrostatic potential in that middle, with spin–orbit coupling in the valence edge. It is the named face's, and the interface energy is the mean of that face's and the opposite one's. The interface energy is against the bulk semiconductor and the strained contact, whose strain energy is the learned potential's, at the chemical potentials given, which are in the middle of any range that is left free, and against the pure element for any added atoms. That with no reservoir has each cell at the potentials that favour it least, of those that the two crystals allow. A relaxation has settled once its forces are under 0.12 eV/Å and the next step promises under 0.03 eV, or once they are under 0.35 eV/Å and two steps have gained under 0.03 eV.", "check_against_measurements": {"summary": "This method failed its comparison with measurements on such contacts. Against 8 published barriers of cleanly laid or reacted contacts on bare 6H-SiC, it was 0.39 eV off (root mean square), and 0.18 eV too high on average. Seven more, on oxygen-covered 3C-SiC, were 0.71 eV too low. Over all 15, the difference between two contacts was 0.51 eV off, which is worse than the 0.41 eV of predicting none, and had the right sign in only 12 of 23 pairs that differ by 0.2 eV or more. Most compounds, and interface energies, are unchecked. The calculated gaps are 0.11 to 0.14 eV under the measured ones in Hara's thesis (Kyoto University). So these values are this method's, and aren't known to be a real contact's.", "properties": {}}, "notes": ["with one cell, the barrier is that of the arrangement found, and another search could give a different one", "on this polar face the barrier is rough, as the potential's slope in the semiconductor's middle is followed in a straight line to the face", "every interface is clean and at 0 K; the search lets the outer 3 to 4 Å of each crystal mix, which for a reactive metal can take up most or all of the contact, as that may be only 11 Å thick", "the search is short and can miss the lowest arrangement, and the barriers have no image lowering or band bending", "the k-mesh is shifted to leave out the zone's centre, so states at a band's very edge aren't sampled; a negative barrier means that the Fermi level lies in the band, and its size is rough", "VASP supplied the band edges' small steps from the k-mesh to the true extrema, and the spin–orbit shift", "the search could add or remove outer atoms, so the element that meets the contact needn't be the one that usually ends this face"], "electron_barrier_eV": 2.02, "hole_barrier_eV": 1.12, "hse06_band_gap_eV": 3.14, "interface_energy_J_per_m2": 1.77, "interface_energy_with_no_reservoir_J_per_m2": 2.36, "values_are": "means over the cells", "cells_without_a_result": 0, "barrier_standard_error_eV": 0.27, "barrier_standard_error_is": "from the 0.27 eV by which such a contact's cells usually scatter", "chemical_potentials_against_the_elements_eV": {"Si": -0.36, "C": -0.36, "Ru": -0.47, "B": -0.23}, "cells": [{"contact_face": "(110)", "contact_strains_percent": [1.6, -2.4], "area_angstrom2": 65.5, "formula": "C72B65Ru36Si81", "electron_barrier_eV": 2.02, "hole_barrier_eV": 1.12, "interface_energy_J_per_m2": 1.77, "rough_electron_barrier_at_the_opposite_face_eV": 1.37, "k_mesh": [6, 2, 1], "largest_force_eV_per_angstrom": 0.106, "relaxation_settled": true, "thickest_mixed_layer_angstrom": 0.4, "contact_atoms": 101, "contact_atoms_over_3.6_angstrom_from_the_semiconductors": 64, "structure_from_the_learned_potential": {"lattice_angstrom": [[0.0, 5.327, 0.0], [-12.303, 0.0, 0.0], [-5.682, 2.367, 38.952]], "species": ["B", "B", "B", "B", "B", "B", "Ru", "Ru", "Ru", "Ru", "Ru", "Ru", "B", "B", "B", "B", "B", "B", "B", "B", "B", "B", "B", "Si", "Ru", "Ru", "Ru", "Ru", "Ru", "Ru", "Si", "Si", "Si", "Si", "Si", "Si", "Si", "Si", "C", "C", "C", "C", "C", "C", "C", "C", "Si", "Si", "Si", "Si", "Si", "Si", "Si", "Si", "C", "C", "C", "C", "C", "C", "C", "C", "Si", "Si", "Si", "Si", "Si", "Si", "Si", "Si", "C", "C", "C", "C", "C", "C", "C", "C", "Si", "Si", "Si", "Si", "Si", "Si", "Si", "Si", "C", "C", "C", "C", "C", "C", "C", "C", "Si", "Si", "Si", "Si", "Si", "Si", "Si", "Si", "C", "C", "C", "C", "C", "C", "C", "C", "Si", "Si", "Si", "Si", "Si", "Si", "Si", "Si", "C", "C", "C", "C", "C", "C", "C", "C", "Si", "Si", "Si", "Si", "Si", "Si", "Si", "Si", "C", "C", "C", "C", "C", "C", "C", "C", "Si", "Si", "Si", "Si", "Si", "Si", "Si", "Si", "C", "C", "C", "C", "C", "C", "C", "C", "Si", "Si", "Si", "Si", "Si", "Si", "Si", "Si", "C", "C", "C", "C", "C", "C", "C", "C", "Si", "Si", "Si", "Si", "Si", "Si", "Si", "Si", "B", "B", "B", "B", "B", "B", "Ru", "Ru", "Ru", "Ru", "Ru", "Ru", "B", "B", "B", "B", "B", "B", "B", "B", "B", "B", "B", "B", "Ru", "Ru", "Ru", "Ru", "Ru", "Ru", "B", "B", "B", "B", "B", "B", "B", "B", "B", "B", "B", "B", "Ru", "Ru", "Ru", "Ru", "Ru", "Ru", "B", "B", "B", "B", "B", "B", "B", "B", "B", "B", "B", "B", "Ru", "Ru", "Ru", "Ru", "Ru", "Ru", "B", "B", "B", "B", "B", "B"], "cartesian_positions_angstrom": [[-2.748, 2.974, -16.73], [-7.953, 0.295, -16.728], [-12.069, 0.289, -16.723], [-10.954, 2.957, -16.718], [-6.854, 2.982, -16.719], [-3.842, 0.305, -16.712], [-8.838, 2.187, -16.296], [-0.641, 2.206, -16.267], [-1.879, 4.851, -16.238], [-5.948, 4.881, -16.249], [-4.728, 2.223, -16.244], [-10.094, 4.879, -16.224], [-6.783, 1.473, -15.778], [-12.064, 4.109, -15.715], [-10.99, 1.455, -15.71], [-2.746, 1.478, -15.704], [-7.964, 4.124, -15.698], [-3.847, 4.134, -15.651], [-6.886, 4.611, -14.32], [-3.789, 1.99, -14.317], [-12.106, 1.787, -14.255], [-11.027, 4.408, -14.235], [-2.727, 4.452, -14.219], [-8.045, 1.559, -14.086], [-1.779, 0.997, -13.863], [-9.006, 3.687, -13.838], [-0.698, 3.656, -13.783], [-4.898, 3.932, -13.735], [-10.237, 0.948, -13.738], [-5.762, 1.255, -13.723], [-10.92, 2.819, -12.503], [-12.211, 0.122, -12.483], [-3.507, 0.138, -12.443], [-7.192, 2.974, -12.362], [-1.983, 2.571, -12.147], [-8.794, 5.236, -12.119], [-4.349, 2.507, -12.039], [-6.393, 5.22, -12.016], [-10.795, 2.701, -10.538], [-12.29, 0.028, -10.53], [-3.139, 5.315, -10.484], [-7.62, 2.674, -10.454], [-1.571, 2.63, -10.344], [-9.201, 5.306, -10.324], [-4.632, 2.65, -10.229], [-6.132, 5.327, -10.21], [-9.222, 1.805, -9.882], [-1.548, 4.452, -9.881], [-12.299, 1.782, -9.839], [-10.779, 4.448, -9.833], [-3.088, 1.739, -9.697], [-4.602, 4.432, -9.688], [-6.158, 1.778, -9.674], [-7.677, 4.419, -9.673], [-9.23, 1.792, -7.946], [-1.539, 4.449, -7.949], [-12.294, 1.771, -7.932], [-10.777, 4.437, -7.928], [-3.073, 1.752, -7.833], [-4.6, 4.438, -7.82], [-7.694, 4.426, -7.818], [-6.164, 1.781, -7.811], [-10.762, 0.889, -7.289], [-12.309, 3.55, -7.29], [-1.52, 0.877, -7.256], [-9.247, 3.546, -7.25], [-3.055, 3.549, -7.238], [-7.711, 0.894, -7.23], [-4.615, 0.885, -7.196], [-6.149, 3.553, -7.191], [-12.305, 3.548, -5.38], [-1.527, 0.882, -5.36], [-9.238, 3.548, -5.355], [-10.764, 0.885, -5.379], [-6.151, 3.556, -5.318], [-7.703, 0.893, -5.342], [-3.062, 3.553, -5.347], [-4.612, 0.89, -5.321], [-10.772, 4.439, -4.734], [-12.298, 1.774, -4.735], [-7.7, 4.441, -4.719], [-9.238, 1.776, -4.723], [-4.606, 4.438, -4.712], [-6.157, 1.775, -4.712], [-1.528, 4.437, -4.725], [-3.065, 1.776, -4.721], [-10.765, 4.44, -2.836], [-12.303, 1.776, -2.836], [-7.69, 4.44, -2.836], [-9.227, 1.776, -2.836], [-4.614, 4.44, -2.836], [-6.152, 1.776, -2.836], [-1.538, 4.44, -2.836], [-3.076, 1.776, -2.836], [-9.227, 5.327, -2.205], [-10.765, 2.664, -2.205], [-6.152, 5.327, -2.205], [-7.69, 2.664, -2.205], [-3.076, 5.327, -2.205], [-4.614, 2.664, -2.205], [0.0, 0.0, -2.205], [-1.538, 2.664, -2.205], [-9.227, 5.327, -0.312], [-10.765, 2.664, -0.312], [-6.152, 5.327, -0.312], [-7.69, 2.664, -0.312], [-3.076, 5.327, -0.312], [-4.614, 2.664, -0.312], [0.0, 0.0, -0.312], [-1.538, 2.664, -0.312], [-10.765, 4.44, 0.312], [-12.303, 1.776, 0.312], [-7.69, 4.44, 0.312], [-9.227, 1.776, 0.312], [-4.614, 4.44, 0.312], [-6.152, 1.776, 0.312], [-1.538, 4.44, 0.312], [-3.076, 1.776, 0.312], [-10.765, 4.44, 2.199], [-12.303, 1.776, 2.199], [-7.69, 4.44, 2.199], [-9.227, 1.776, 2.199], [-4.614, 4.44, 2.199], [-6.152, 1.776, 2.199], [-1.538, 4.44, 2.199], [-3.076, 1.776, 2.199], [-12.303, 3.552, 2.83], [-1.538, 0.888, 2.83], [-9.227, 3.552, 2.83], [-10.765, 0.888, 2.83], [-6.152, 3.552, 2.83], [-7.69, 0.888, 2.83], [-3.076, 3.552, 2.83], [-4.614, 0.888, 2.83], [-12.301, 3.548, 4.723], [-1.539, 0.883, 4.723], [-9.225, 3.555, 4.724], [-10.762, 0.89, 4.722], [-6.152, 3.554, 4.724], [-7.688, 0.89, 4.724], [-3.078, 3.554, 4.722], [-4.614, 0.892, 4.724], [-10.764, 4.442, 5.348], [-12.305, 1.768, 5.35], [-7.688, 4.444, 5.358], [-9.222, 1.78, 5.353], [-4.618, 4.444, 5.352], [-6.153, 1.78, 5.358], [-1.535, 4.432, 5.35], [-3.075, 1.779, 5.348], [-3.074, 1.777, 7.229], [-10.766, 4.441, 7.23], [-4.62, 4.45, 7.235], [-9.22, 1.786, 7.236], [-12.308, 1.756, 7.236], [-1.532, 4.42, 7.237], [-6.151, 1.791, 7.246], [-7.69, 4.455, 7.246], [-10.772, 2.662, 7.847], [-3.069, 5.326, 7.847], [-4.606, 2.675, 7.874], [-9.234, 0.011, 7.876], [-1.536, 2.642, 7.883], [-0.001, 5.305, 7.883], [-6.155, 0.02, 7.897], [-7.685, 2.684, 7.898], [-10.79, 2.657, 9.707], [-3.052, 5.322, 9.708], [-4.585, 2.696, 9.761], [-9.258, 0.031, 9.764], [-6.156, 0.044, 9.8], [-7.686, 2.708, 9.802], [-1.532, 2.603, 9.802], [-0.008, 5.267, 9.803], [-4.588, 4.482, 10.389], [-9.255, 1.818, 10.391], [-12.262, 1.716, 10.408], [-1.58, 4.379, 10.408], [-10.744, 4.39, 10.432], [-3.1, 1.728, 10.432], [-6.126, 1.835, 10.435], [-7.715, 4.498, 10.438], [-4.348, 4.723, 12.346], [-9.496, 2.059, 12.348], [-5.494, 2.047, 12.422], [-8.349, 4.714, 12.427], [-0.186, 4.795, 12.597], [-1.356, 2.131, 12.598], [-3.383, 1.359, 12.894], [-10.457, 4.024, 12.894], [-11.668, 1.356, 12.898], [-2.175, 4.019, 12.9], [-7.497, 1.288, 13.034], [-6.348, 3.949, 13.034], [-4.327, 3.217, 13.288], [-9.514, 0.552, 13.29], [-5.37, 0.528, 13.337], [-8.471, 3.192, 13.339], [-1.346, 0.585, 13.369], [-0.194, 3.25, 13.37], [-5.425, 3.544, 14.861], [-8.419, 0.883, 14.863], [-9.529, 3.556, 14.867], [-4.315, 0.894, 14.867], [-0.212, 0.912, 14.879], [-1.329, 3.574, 14.879], [-3.441, 2.812, 15.355], [-10.402, 0.148, 15.357], [-11.646, 2.82, 15.38], [-7.561, 2.813, 15.383], [-2.198, 0.154, 15.379], [-6.281, 0.148, 15.381], [-9.534, 2.05, 15.849], [-1.326, 2.062, 15.848], [-5.425, 2.052, 15.848], [-8.418, 4.716, 15.85], [-0.213, 4.726, 15.848], [-4.31, 4.713, 15.849], [-9.538, 5.038, 17.318], [-1.331, 5.041, 17.321], [-5.428, 5.034, 17.32], [-8.417, 2.374, 17.321], [-0.211, 2.381, 17.322], [-4.309, 2.376, 17.317], [-10.401, 1.622, 17.813], [-2.195, 1.626, 17.813], [-6.296, 1.621, 17.804], [-7.551, 4.288, 17.81], [-11.651, 4.293, 17.818], [-3.446, 4.285, 17.815], [-9.534, 3.534, 18.304], [-1.33, 3.534, 18.303], [-5.431, 3.53, 18.302], [-8.417, 0.868, 18.303], [-0.214, 0.872, 18.302], [-4.312, 0.869, 18.303], [-9.534, 1.188, 19.773], [-1.332, 1.186, 19.77], [-5.432, 1.186, 19.771], [-8.419, 3.851, 19.776], [-0.214, 3.851, 19.773], [-4.318, 3.849, 19.776], [-10.401, 3.099, 20.267], [-2.2, 3.088, 20.251], [-6.305, 3.092, 20.257], [-7.551, 0.435, 20.264], [-11.649, 0.437, 20.258], [-3.451, 0.437, 20.269], [-9.534, 5.013, 20.755], [-1.331, 5.008, 20.75], [-5.432, 5.007, 20.75], [-8.421, 2.344, 20.764], [-0.216, 2.345, 20.753], [-4.324, 2.345, 20.76]]}, "structure_relaxed_in_r2scan": {"lattice_angstrom": [[0.0, 5.327, 0.0], [-12.303, 0.0, 0.0], [-5.667, 2.441, 38.976]], "species": ["B", "B", "B", "B", "B", "B", "Ru", "Ru", "Ru", "Ru", "Ru", "Ru", "B", "B", "B", "B", "B", "B", "B", "B", "B", "B", "B", "Si", "Ru", "Ru", "Ru", "Ru", "Ru", "Ru", "Si", "Si", "Si", "Si", "Si", "Si", "Si", "Si", "C", "C", "C", "C", "C", "C", "C", "C", "Si", "Si", "Si", "Si", "Si", "Si", "Si", "Si", "C", "C", "C", "C", "C", "C", "C", "C", "Si", "Si", "Si", "Si", "Si", "Si", "Si", "Si", "C", "C", "C", "C", "C", "C", "C", "C", "Si", "Si", "Si", "Si", "Si", "Si", "Si", "Si", "C", "C", "C", "C", "C", "C", "C", "C", "Si", "Si", "Si", "Si", "Si", "Si", "Si", "Si", "C", "C", "C", "C", "C", "C", "C", "C", "Si", "Si", "Si", "Si", "Si", "Si", "Si", "Si", "C", "C", "C", "C", "C", "C", "C", "C", "Si", "Si", "Si", "Si", "Si", "Si", "Si", "Si", "C", "C", "C", "C", "C", "C", "C", "C", "Si", "Si", "Si", "Si", "Si", "Si", "Si", "Si", "C", "C", "C", "C", "C", "C", "C", "C", "Si", "Si", "Si", "Si", "Si", "Si", "Si", "Si", "C", "C", "C", "C", "C", "C", "C", "C", "Si", "Si", "Si", "Si", "Si", "Si", "Si", "Si", "B", "B", "B", "B", "B", "B", "Ru", "Ru", "Ru", "Ru", "Ru", "Ru", "B", "B", "B", "B", "B", "B", "B", "B", "B", "B", "B", "B", "Ru", "Ru", "Ru", "Ru", "Ru", "Ru", "B", "B", "B", "B", "B", "B", "B", "B", "B", "B", "B", "B", "Ru", "Ru", "Ru", "Ru", "Ru", "Ru", "B", "B", "B", "B", "B", "B", "B", "B", "B", "B", "B", "B", "Ru", "Ru", "Ru", "Ru", "Ru", "Ru", "B", "B", "B", "B", "B", "B"], "cartesian_positions_angstrom": [[-2.755, 2.921, -16.737], [-7.959, 0.244, -16.744], [-12.076, 0.25, -16.716], [-10.954, 2.912, -16.709], [-6.854, 2.933, -16.729], [-3.849, 0.254, -16.714], [-8.821, 2.148, -16.3], [-0.64, 2.168, -16.263], [-1.898, 4.803, -16.247], [-5.944, 4.832, -16.282], [-4.746, 2.177, -16.255], [-10.099, 4.836, -16.23], [-6.791, 1.422, -15.776], [-12.066, 4.091, -15.712], [-10.998, 1.428, -15.71], [-2.756, 1.447, -15.722], [-7.96, 4.1, -15.718], [-3.849, 4.084, -15.651], [-6.873, 4.609, -14.35], [-3.801, 1.984, -14.336], [-12.112, 1.776, -14.207], [-11.035, 4.399, -14.207], [-2.742, 4.422, -14.193], [-8.034, 1.528, -14.06], [-1.781, 0.982, -13.873], [-9.007, 3.676, -13.863], [-0.712, 3.647, -13.796], [-4.898, 3.929, -13.718], [-10.213, 0.928, -13.744], [-5.762, 1.258, -13.7], [-10.917, 2.81, -12.511], [-12.219, 0.119, -12.485], [-3.5, 0.19, -12.423], [-7.198, 2.995, -12.362], [-1.992, 2.542, -12.152], [-8.8, 5.191, -12.119], [-4.341, 2.502, -12.029], [-6.392, 5.211, -12.013], [-10.789, 2.708, -10.543], [-12.295, 0.033, -10.531], [-3.133, 5.33, -10.47], [-7.619, 2.684, -10.449], [-1.572, 2.633, -10.344], [-9.192, 5.307, -10.325], [-4.635, 2.663, -10.222], [-6.126, 5.335, -10.208], [-9.22, 1.809, -9.883], [-1.549, 4.453, -9.874], [-12.296, 1.788, -9.838], [-10.781, 4.455, -9.833], [-3.09, 1.752, -9.687], [-4.598, 4.443, -9.685], [-6.155, 1.787, -9.674], [-7.67, 4.427, -9.667], [-9.227, 1.797, -7.947], [-1.534, 4.454, -7.94], [-12.29, 1.775, -7.928], [-10.775, 4.443, -7.927], [-3.075, 1.76, -7.826], [-4.6, 4.446, -7.818], [-7.691, 4.432, -7.816], [-6.164, 1.788, -7.811], [-10.76, 0.894, -7.287], [-12.304, 3.553, -7.287], [-1.519, 0.884, -7.257], [-9.247, 3.55, -7.253], [-3.055, 3.557, -7.238], [-7.708, 0.9, -7.23], [-4.617, 0.89, -7.196], [-6.146, 3.559, -7.191], [-12.305, 3.553, -5.377], [-1.529, 0.884, -5.36], [-9.236, 3.548, -5.358], [-10.764, 0.89, -5.376], [-6.148, 3.558, -5.319], [-7.699, 0.894, -5.342], [-3.064, 3.555, -5.348], [-4.613, 0.893, -5.322], [-10.768, 4.442, -4.735], [-12.301, 1.778, -4.735], [-7.698, 4.442, -4.72], [-9.235, 1.777, -4.723], [-4.606, 4.442, -4.711], [-6.154, 1.779, -4.711], [-1.529, 4.44, -4.725], [-3.066, 1.778, -4.72], [-10.765, 4.44, -2.836], [-12.303, 1.776, -2.836], [-7.69, 4.44, -2.836], [-9.227, 1.776, -2.836], [-4.614, 4.44, -2.836], [-6.152, 1.776, -2.836], [-1.538, 4.44, -2.836], [-3.076, 1.776, -2.836], [-9.227, 5.327, -2.205], [-10.765, 2.664, -2.205], [-6.152, 5.327, -2.205], [-7.69, 2.664, -2.205], [-3.076, 5.327, -2.205], [-4.614, 2.664, -2.205], [0.0, 0.0, -2.205], [-1.538, 2.664, -2.205], [-9.227, 5.327, -0.312], [-10.765, 2.664, -0.312], [-6.152, 5.327, -0.312], [-7.69, 2.664, -0.312], [-3.076, 5.327, -0.312], [-4.614, 2.664, -0.312], [0.0, 0.0, -0.312], [-1.538, 2.664, -0.312], [-10.765, 4.44, 0.312], [-12.303, 1.776, 0.312], [-7.69, 4.44, 0.312], [-9.227, 1.776, 0.312], [-4.614, 4.44, 0.312], [-6.152, 1.776, 0.312], [-1.538, 4.44, 0.312], [-3.076, 1.776, 0.312], [-10.765, 4.44, 2.199], [-12.303, 1.776, 2.199], [-7.69, 4.44, 2.199], [-9.227, 1.776, 2.199], [-4.614, 4.44, 2.199], [-6.152, 1.776, 2.199], [-1.538, 4.44, 2.199], [-3.076, 1.776, 2.199], [-12.303, 3.552, 2.83], [-1.538, 0.888, 2.83], [-9.227, 3.552, 2.83], [-10.765, 0.888, 2.83], [-6.152, 3.552, 2.83], [-7.69, 0.888, 2.83], [-3.076, 3.552, 2.83], [-4.614, 0.888, 2.83], [-12.305, 3.546, 4.723], [-1.535, 0.882, 4.723], [-9.227, 3.552, 4.722], [-10.765, 0.885, 4.721], [-6.152, 3.552, 4.721], [-7.689, 0.888, 4.722], [-3.076, 3.549, 4.721], [-4.614, 0.888, 4.722], [-10.766, 4.438, 5.347], [-12.303, 1.767, 5.351], [-7.689, 4.44, 5.353], [-9.225, 1.776, 5.35], [-4.616, 4.44, 5.35], [-6.152, 1.777, 5.353], [-1.538, 4.431, 5.352], [-3.074, 1.774, 5.346], [-3.074, 1.771, 7.23], [-10.769, 4.435, 7.231], [-4.618, 4.445, 7.234], [-9.222, 1.781, 7.234], [-12.306, 1.751, 7.24], [-1.534, 4.414, 7.24], [-6.148, 1.784, 7.241], [-7.694, 4.448, 7.241], [-10.772, 2.658, 7.851], [-3.068, 5.321, 7.851], [-4.605, 2.669, 7.874], [-9.238, 0.005, 7.874], [-1.535, 2.634, 7.882], [-0.004, 5.299, 7.882], [-6.157, 0.011, 7.882], [-7.684, 2.675, 7.882], [-10.786, 2.658, 9.715], [-3.056, 5.322, 9.714], [-4.584, 2.684, 9.768], [-9.257, 0.02, 9.768], [-6.16, 0.027, 9.782], [-7.683, 2.691, 9.782], [-1.527, 2.611, 9.804], [-0.011, 5.275, 9.804], [-4.591, 4.476, 10.384], [-9.251, 1.812, 10.384], [-12.256, 1.724, 10.413], [-1.586, 4.388, 10.412], [-10.751, 4.388, 10.452], [-3.091, 1.725, 10.451], [-6.131, 1.813, 10.411], [-7.712, 4.476, 10.411], [-4.357, 4.728, 12.346], [-9.487, 2.064, 12.347], [-5.519, 2.064, 12.441], [-8.326, 4.728, 12.443], [-0.203, 4.784, 12.545], [-1.338, 2.12, 12.546], [-3.37, 1.37, 12.965], [-10.474, 4.033, 12.965], [-11.658, 1.354, 12.942], [-2.187, 4.017, 12.941], [-7.483, 1.298, 13.074], [-6.361, 3.962, 13.072], [-4.339, 3.229, 13.309], [-9.507, 0.565, 13.31], [-5.378, 0.538, 13.364], [-8.467, 3.202, 13.365], [-1.338, 0.584, 13.369], [-0.203, 3.248, 13.369], [-5.434, 3.562, 14.892], [-8.412, 0.899, 14.892], [-9.531, 3.574, 14.892], [-4.314, 0.91, 14.892], [-0.206, 0.921, 14.898], [-1.336, 3.586, 14.897], [-3.437, 2.833, 15.384], [-10.408, 0.17, 15.384], [-11.651, 2.841, 15.396], [-7.565, 2.835, 15.421], [-2.195, 0.176, 15.396], [-6.28, 0.171, 15.42], [-9.528, 2.066, 15.874], [-1.329, 2.077, 15.863], [-5.425, 2.077, 15.871], [-8.42, 4.741, 15.87], [-0.214, 4.74, 15.864], [-4.32, 4.729, 15.874], [-9.536, 5.064, 17.34], [-1.332, 5.065, 17.339], [-5.428, 5.056, 17.353], [-8.418, 2.393, 17.351], [-0.21, 2.402, 17.338], [-4.31, 2.399, 17.341], [-10.401, 1.65, 17.838], [-2.196, 1.652, 17.826], [-6.292, 1.647, 17.836], [-7.552, 4.31, 17.835], [-11.651, 4.315, 17.827], [-3.444, 4.312, 17.839], [-9.53, 3.561, 18.325], [-1.328, 3.561, 18.317], [-5.428, 3.558, 18.33], [-8.417, 0.894, 18.325], [-0.216, 0.899, 18.315], [-4.315, 0.896, 18.328], [-9.53, 1.221, 19.794], [-1.331, 1.216, 19.787], [-5.429, 1.218, 19.802], [-8.414, 3.879, 19.799], [-0.21, 3.881, 19.786], [-4.311, 3.879, 19.805], [-10.392, 3.134, 20.281], [-2.189, 3.124, 20.264], [-6.296, 3.129, 20.28], [-7.552, 0.464, 20.275], [-11.653, 0.466, 20.26], [-3.448, 0.469, 20.286], [-9.533, 5.051, 20.769], [-1.326, 5.043, 20.764], [-5.43, 5.046, 20.781], [-8.414, 2.38, 20.786], [-0.207, 2.383, 20.757], [-4.316, 2.383, 20.787]]}}], "notes_on_the_results": {"notes": ["the search could add or remove atoms at the chemical potentials given, as if from a reservoir, and the interface energy includes what that gained; had the two crystals been their only source, with pure elements left over, the same cells would give 2.36 J/m², or less if those elements reacted in turn"]}, "run_times": ["structure search with the learned potential PET-MAD, 3 runs (169 to 275 atoms): 919 to 1,297 s each on 16 vCPUs (AMD EPYC, Intel Xeon).", "r²SCAN relaxation in our DFT code (254 atoms): 609 s on 16 vCPUs (AMD EPYC).", "r²SCAN single point in our DFT code (254 atoms): 2,258 s on 16 vCPUs (Intel Xeon)."]}